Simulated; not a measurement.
{"formula": "La2Pd3PtGa2", "space_group": "P3m1", "property": "orbital make-up of the electronic states", "method": {"name": "r²SCAN, with Löwdin's projections of the states", "program": "our DFT code", "known_error": "In our tests on 61 crystals, our DFT code and VASP agreed within 0.05 eV on a centre and 1 point on a share nine times in ten, but another choice of orbitals often changes a share by 10 to 60% of itself, and typically moves a centre by 0.1 eV, or by 0.3 for an early metal's d and 0.7 for a metal's p."}, "notes": ["Our DFT code projects the states on free atoms' orbitals, made orthogonal by Löwdin's method, and our own script averages over energy, so counts and shares are approximate.", "A shell's centre is the mean energy of the middle 80% of its filled states, over all its element's atoms, and its marks are the means around their 10% and 90% points. Its count includes its share of the bonds, so a formally empty shell has one too.", "Energies are from the Fermi level, and states are counted down to −12 eV, or −17 for La 5d, Ga 4s and Ga 4p. A shell may have gaps between its marks, so its centre is a mean and needn't be a level. Weight in a distant band can pull a mark far out, and the centre too.", "Densities of states are of both spins, and are converged to about 5%, except beside narrow peaks and in dips. Those at the Fermi level are averaged over about 0.1 eV, so beside a steep edge they take in its tail.", "The rest of the states lies in shells that aren't named, such as most elements' outer s, or in no orbital, as between the atoms. Most metals' empty p shells aren't projected on, so their neighbours' counts and shares take in part of that weight.", "The d shell of La is wide enough to take in part of the neighbours' states, so its weight in the filled states and at the Fermi level can be too high.", "The f shell of La is empty in the free atom, so its count is mixed in from other states, and its weight in the filled states and at the Fermi level depends much on the projection.", "These states are calculated without spin–orbit coupling, which would split Pt 5d."], "structure": {"cell": {"a": 4.425, "c": 9.732}, "sites": [["La", "1a", 0, 0, 0], ["La", "1b", "1/3", "2/3", 0.494], ["Pd", "1a", 0, 0, 0.3202], ["Pd", "1a", 0, 0, 0.6784], ["Pd", "1b", "1/3", "2/3", 0.806], ["Pt", "1b", "1/3", "2/3", 0.1794], ["Ga", "1c", "2/3", "1/3", 0.2412], ["Ga", "1c", "2/3", "1/3", 0.745]], "relaxed_in": "r²SCAN", "starting_structure": "a calculated one from the Open Quantum Materials Database"}, "values": {"filled_shells": {"La 5d": {"electrons_per_atom": 2.0, "centre_eV": -2.7, "lower_mark_eV": -6.0, "upper_mark_eV": -0.4}, "La 4f": {"electrons_per_atom": 0.2, "centre_eV": -2.42, "lower_mark_eV": -4.6, "upper_mark_eV": -0.3}, "Pd 4d": {"electrons_per_atom": 9.3, "centre_eV": -3.38, "lower_mark_eV": -4.7, "upper_mark_eV": -2.2}, "Pt 5d": {"electrons_per_atom": 8.9, "centre_eV": -3.57, "lower_mark_eV": -4.9, "upper_mark_eV": -2.2}, "Ga 4s": {"electrons_per_atom": 1.2, "centre_eV": -6.9, "lower_mark_eV": -8.2, "upper_mark_eV": -1.9}, "Ga 4p": {"electrons_per_atom": 2.1, "centre_eV": -3.01, "lower_mark_eV": -5.3, "upper_mark_eV": -0.5}}, "states_at_the_fermi_level_per_eV_per_atom": 0.48, "mean_states_per_eV_per_atom_in_ranges_from_the_fermi_level": {"−1.5 to 0 eV": 0.42, "−0.3 to 0 eV": 0.41, "0 to 0.3 eV": 0.55, "0 to 1.5 eV": 0.62}, "shares_at_the_fermi_level_percent": {"Ga 4p": 32, "La 5d": 29, "Pd 4d": 12, "Pt 5d": 5, "La 4f": 5, "Ga 4s": 2, "the rest": 16}, "states_at_the_fermi_level_per_eV_per_atom_of_its_element": {"La 5d": 0.56, "La 4f": 0.088, "Pd 4d": 0.15, "Pt 5d": 0.18, "Ga 4s": 0.046, "Ga 4p": 0.61}}, "ground_state": {"method": "r²SCAN", "program": "our DFT code", "energy_above_hull_meV_per_atom": 36, "magnetic_order": "none"}, "notes_on_the_results": {"notes": ["Within 1.5 eV of the Fermi level the density of states, per eV and atom and averaged over about 0.1 eV, is highest (0.88) at +0.75 eV. It stays above half of that from −0.03 to +1.18 eV. Within 1.5 eV of the Fermi level it is lowest (0.29) at the upper end of that range."]}, "run_times": {"this_property": ["Our DFT code, r²SCAN single point with density of states (8 atoms, 324 k-points, 2,023-point k-mesh for the density of states): 31 s on 16 vCPUs (AMD EPYC)."]}}